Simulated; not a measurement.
{"material": "YAuGe", "space_group": "P6_3mc (186)", "method": "Plane-wave PAW DFT in our DFT code, on a perfect, fully ordered crystal, which may really be disordered, or stable only at another pressure or temperature. The main method, r²SCAN, relaxed it at 0 K within its space group, and searched its primitive cell for a lower electronic or magnetic state. Its Fermi surface is in r²SCAN, PBEsol, LAK (the meta-GGA of Lebeda, Aschebrock and Kümmel), HSE06 and r²SCAN with spin–orbit coupling, all from that structure and any moments, with no further search. Spin–orbit coupling is left out unless it's named. The interpolated bands were cut into sheets at a row of energies, for a thermal mean at 295 K, and Chambers's formula was summed over the electrons' semiclassical orbits on them, without magnetic breakdown. Except in any section on phonons, the scattering isn't calculated. Every state is assumed to have either the same mean free path λ or the same relaxation time, whose size then cancels from the weak-field Hall coefficient.", "definitions": "The Hall tensor R is that of E = (R B) × J, and is negative for electrons. Its mean is a third of its trace. The Hall density is 1/|eR|, from that mean, and counts the carriers only for a single round pocket. ρλ is the resistivity times an equal path, and its mean is that of the mean conductivity. The Hall mobility is the size of the mean R over the mean resistivity, so in an anisotropic metal it mixes directions. It's left out where the anisotropy is extreme, or puts it above the mobility for every choice of axes. The ballistic conductance is per area of the named plane. x lies along a, y in the plane of a and b, and z at right angles to both.", "tests": "Our tests, as shares of a Hall tensor's largest component (or of 0.5e-10 m³/C, if that is more), for assumed scattering: in the main method, finer meshes and sheets moved about 4,000 metals' tensors at 0 K by a median 0.3%, about one in 100 by over 10%, and the worst by 56%. Our own sum over the triangles stands in for the orbits where the usual sheets failed, where ρλ differs over tenfold between directions, or where the tensors at 0 and 295 K lie very far apart. In PBEsol, VASP with BoltzTraP2 repeated 131 cells of up to 8 atoms within a median 2.5% for equal paths and 5% for equal times, though a tenth were over about 20% off, and the worst 73%. The finer settings moved the mean transverse magnetoresistance at 100 T nm by a median 0.3% of itself and up to 20%, where it's over 0.001%. HSE06's k-mesh is twice as coarse as the others', and neither it nor the phonons' meshes were tested.", "lab_check": "Our Hall coefficients missed their lab check, which was fixed beforehand for equal paths. In 15 nonmagnetic compounds at room temperature, two of them silicides and none an aluminide, the main method's differed from the measured ones by a median 59%, with one sign wrong, and 5 of 14 elements' signs were wrong too. For equal times the compounds' differed by 57%, with no sign wrong. With the phonons' own scattering they differed by 39%, with no sign wrong, in the 14 that gave a value. Most of the measurements are of films or were read off figures, and three doubtful ones were left out. Other studies of three of our worst misses, which we looked for only afterwards, differ from those used by up to tenfold and lie nearer to ours, so these figures may overstate our errors up to twofold.", "series": ["Crystals in P6_3mc with 2 Au, 2 Ge and 2 X in the primitive cell: Hall coefficients"], "doubts": ["Some of these results are doubtful; see the notes after them."], "with_the_phonons'_scattering": "Its phonons weren't calculated, so its stability is unchecked too.", "Hall_coefficient_at_295_K_for_assumed_scattering_1e-10_m3_C": {"r²SCAN": {"equal_mean_free_paths": {"field along a": -52.0, "field along c": -6.07, "mean": -36.7}, "equal_relaxation_times": {"field along a": 188.0, "field along c": 216.0, "mean": 197.0}}, "PBEsol": {"equal_mean_free_paths": {"field along a": -49.2, "field along c": -7.0, "mean": -35.1}, "equal_relaxation_times": {"field along a": 106.0, "field along c": 113.0, "mean": 108.0}}, "LAK": {"equal_mean_free_paths": {"field along a": -31.4, "field along c": 10.3, "mean": -17.5}, "equal_relaxation_times": {"field along a": 234.0, "field along c": 249.0, "mean": 239.0}}, "HSE06": {"equal_mean_free_paths": {"field along a": -94.3, "field along c": 27.1, "mean": -53.8}, "equal_relaxation_times": {"field along a": 247.0, "field along c": 272.0, "mean": 256.0}}, "r²SCAN with spin–orbit coupling": {"equal_mean_free_paths": {"field along a": -44.5, "field along c": -5.46, "mean": -31.5}, "equal_relaxation_times": {"field along a": 171.0, "field along c": 219.0, "mean": 187.0}}}, "its_mean_for_equal_paths": {"sign": "All 5 methods with a value have it negative, though they share that assumption.", "range_across_methods_1e-10_m3_C": 36.3, "as_percent_of_their_mean_size": 100.0, "equal_times_give_the_opposite_sign_in": ["r²SCAN", "PBEsol", "LAK", "HSE06", "r²SCAN with spin–orbit coupling"]}, "by_band_in_r²SCAN_for_equal_paths": {"about": "The bands near the Fermi level, upwards in energy, but for those with next to no part. Two that a screw axis sticks together on a face of the zone count as one.", "bands": [{"percent_of_the_conductivity": 45.6, "part_of_the_mean_Hall_coefficient_1e-10_m3_C": 72.5}, {"percent_of_the_conductivity": 54.4, "part_of_the_mean_Hall_coefficient_1e-10_m3_C": -109.0}]}, "magnetoresistance": {"about": "The rise of the resistivity in a field, in % and to no finer than 0.001, for equal paths. It depends only on the field times the path. A mean is over fields and currents along x, y and z. These values have no lab check.", "transverse_mean": {"r²SCAN": {"100 T nm": 3.1, "1000 T nm": 120.0}, "PBEsol": {"100 T nm": 2.5, "1000 T nm": 98.0}, "LAK": {"100 T nm": 2.6, "1000 T nm": 110.0}, "HSE06": {"100 T nm": 3.0, "1000 T nm": 130.0}, "r²SCAN with spin–orbit coupling": {"100 T nm": 3.0, "1000 T nm": 120.0}}, "longitudinal_mean": {"r²SCAN": {"100 T nm": 0.51, "1000 T nm": 8.0}, "PBEsol": {"100 T nm": 0.56, "1000 T nm": 10.0}, "LAK": {"100 T nm": 0.48, "1000 T nm": 7.9}, "HSE06": {"100 T nm": 0.63, "1000 T nm": 12.0}, "r²SCAN with spin–orbit coupling": {"100 T nm": 0.47, "1000 T nm": 8.1}}, "in_r²SCAN_at_100_T_nm": {"field along x": {"current along x": 0.46, "current along y": 2.0, "current along z": 3.5}, "field along y": {"current along x": 2.0, "current along y": 0.49, "current along z": 3.5}, "field along z": {"current along x": 3.7, "current along y": 3.7, "current along z": 0.58}}}, "Fermi_surface": {"r²SCAN": {"rho_lambda_1e-16_ohm_m2": {"along a": 108.0, "along c": 277.0, "mean": 136.0}, "mean_speed_1e5_m_s": 3.94, "ballistic_conductance_1e15_S_m2": {"(0001)": 0.0345, "(10-10)": 0.0633, "(11-20)": 0.0636, "(10-11)": 0.0587}}, "PBEsol": {"rho_lambda_1e-16_ohm_m2": {"along a": 79.8, "along c": 179.0, "mean": 97.9}, "mean_speed_1e5_m_s": 3.72, "ballistic_conductance_1e15_S_m2": {"(0001)": 0.0521, "(10-10)": 0.0862, "(11-20)": 0.0874, "(10-11)": 0.0804}}, "LAK": {"rho_lambda_1e-16_ohm_m2": {"along a": 117.0, "along c": 330.0, "mean": 149.0}, "mean_speed_1e5_m_s": 4.18, "ballistic_conductance_1e15_S_m2": {"(0001)": 0.0312, "(10-10)": 0.0581, "(11-20)": 0.0585, "(10-11)": 0.0536}}, "HSE06": {"rho_lambda_1e-16_ohm_m2": {"along a": 126.0, "along c": 316.0, "mean": 157.0}, "mean_speed_1e5_m_s": 4.76, "ballistic_conductance_1e15_S_m2": {"(0001)": 0.0309, "(10-10)": 0.0538, "(11-20)": 0.0551, "(10-11)": 0.0502}}, "r²SCAN with spin–orbit coupling": {"rho_lambda_1e-16_ohm_m2": {"along a": 116.0, "along c": 262.0, "mean": 142.0}, "mean_speed_1e5_m_s": 3.71, "ballistic_conductance_1e15_S_m2": {"(0001)": 0.0347, "(10-10)": 0.0597, "(11-20)": 0.0599, "(10-11)": 0.0557}}}, "at_0_K": {"Hall_coefficient_1e-10_m3_C": {"r²SCAN": {"equal_mean_free_paths": {"field along a": -142.0, "field along c": -112.0, "mean": -132.0}, "equal_relaxation_times": {"field along a": 204.0, "field along c": 235.0, "mean": 215.0}}, "PBEsol": {"equal_mean_free_paths": {"field along a": -71.0, "field along c": -13.3, "mean": -51.8}, "equal_relaxation_times": {"field along a": 109.0, "field along c": 113.0, "mean": 110.0}}, "LAK": {"equal_mean_free_paths": {"field along a": -119.0, "field along c": -51.6, "mean": -96.2}, "equal_relaxation_times": {"field along a": 271.0, "field along c": 278.0, "mean": 274.0}}, "HSE06": {"equal_mean_free_paths": {"field along a": -144.0, "field along c": 18.6, "mean": -89.9}, "equal_relaxation_times": {"field along a": 253.0, "field along c": 291.0, "mean": 265.0}}, "r²SCAN with spin–orbit coupling": {"equal_mean_free_paths": {"field along a": -76.3, "field along c": -68.9, "mean": -73.8}, "equal_relaxation_times": {"field along a": 194.0, "field along c": 233.0, "mean": 207.0}}}, "largest_change_of_a_component_with_finer_meshes_and_sheets_in_r²SCAN": {"equal_mean_free_paths": {"1e-10_m3_C": 0.034, "percent_of_the_largest_component": 0.0}, "equal_relaxation_times": {"1e-10_m3_C": 0.28, "percent_of_the_largest_component": 0.1}}}, "copper_calculated_likewise": {"Hall_coefficient_at_295_K_1e-10_m3_C": {"with_the_phonons'_scattering": {"r²SCAN": -0.399, "PBEsol": -0.389, "RPBE": -0.477}, "equal_mean_free_paths": {"r²SCAN": -0.357, "PBEsol": -0.358, "LAK": -0.35, "HSE06": -0.375}, "equal_relaxation_times": {"r²SCAN": -0.452, "PBEsol": -0.453, "LAK": -0.444, "HSE06": -0.472}}, "transverse_magnetoresistance_at_100_T_nm_percent": {"r²SCAN": 0.027, "PBEsol": 0.027, "LAK": 0.027, "HSE06": 0.028}}, "structure_in_r²SCAN": {"conventional_cell": {"lengths_A": [4.42, 4.42, 7.4226], "angles_deg": [90.0, 90.0, 120.0]}, "primitive_vectors_A": [[4.42, 0.0, 0.0], [-2.21, 3.8278, 0.0], [0.0, 0.0, 7.4226]], "fractional_sites": [["Y", 0.0, 0.0, 0.0001], ["Y", 0.0, 0.0, 0.5001], ["Au", 0.3333, 0.6667, 0.2166], ["Au", 0.6667, 0.3333, 0.7166], ["Ge", 0.3333, 0.6667, 0.7911], ["Ge", 0.6667, 0.3333, 0.2911]]}, "notes_on_the_results": {"doubts": ["In HSE06 its Fermi surface is small, so a slight shift of its bands or slight doping could change these values greatly.", "The mean Hall coefficient's sign depends on the scattering: r²SCAN's for equal paths is the opposite of that for equal times, and so may be wrong.", "In r²SCAN its bands' parts of the mean Hall coefficient for equal paths nearly cancel, so unequal scattering could change even its sign.", "In r²SCAN its ρλ differs 2.6-fold between directions, so a polycrystal's Hall coefficient can lie far from this mean."]}, "run_times": ["r²SCAN relaxation of the crystal, with a search for lower electronic states, in our DFT code (6 atoms): 98 s on 32 vCPUs (AMD EPYC 9755).", "r²SCAN Fermi sheets at 295 K, with their orbits in a magnetic field, in our DFT code (6 atoms): 32 s on 16 vCPUs (AMD EPYC).", "r²SCAN Fermi sheets at 0 K, with their orbits in a magnetic field, in our DFT code, 2 runs (6 atoms): 18 to 38 s each on 16 vCPUs (Intel Xeon).", "PBEsol Fermi sheets at 295 K, with their orbits in a magnetic field, in our DFT code (6 atoms): 65 s on 16 vCPUs (Intel Xeon).", "PBEsol Fermi sheets at 0 K, with their orbits in a magnetic field, in our DFT code (6 atoms): 9 s on 16 vCPUs (AMD EPYC).", "LAK Fermi sheets at 295 K, with their orbits in a magnetic field, in our DFT code (6 atoms): 26 s on 16 vCPUs (AMD EPYC).", "LAK Fermi sheets at 0 K, with their orbits in a magnetic field, in our DFT code (6 atoms): 22 s on 16 vCPUs (Intel Xeon).", "HSE06 Fermi sheets at 295 K, with their orbits in a magnetic field, in our DFT code (6 atoms): 54 s on 16 vCPUs (AMD EPYC).", "HSE06 Fermi sheets at 0 K, with their orbits in a magnetic field, in our DFT code (6 atoms): 36 s on 16 vCPUs (AMD EPYC).", "r²SCAN with spin–orbit coupling Fermi sheets at 295 K, with their orbits in a magnetic field, in our DFT code (6 atoms): 201 s on 16 vCPUs (Intel Xeon).", "r²SCAN with spin–orbit coupling Fermi sheets at 0 K, with their orbits in a magnetic field, in our DFT code (6 atoms): 35 s on 16 vCPUs (AMD EPYC)."]}